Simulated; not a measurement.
{"formula": "Ba2CuTeO6", "space_group": "P-1", "property": "the electronic and static permittivities, Born charges and optical vibrations at Γ", "method": {"name": "the dielectric response, starting from the crystal as relaxed in HSE06+D3", "program": "our DFT code", "run_in": "HSE06+D3", "as_run": ["Our DFT code calculated the response to a field and the vibrations at Γ by perturbation theory in HSE06+D3, for the relaxed crystal, in its magnetic order. The force constants come from a coarser k-mesh than usual, on which soft polar vibrations come out too soft."], "by_quantity": ["birefringence: HSE06+D3, of the electrons alone, at long wavelengths; in size", "refractive index: HSE06+D3, of the electrons alone, at long wavelengths"], "in_general": "Perturbation theory gives the electronic permittivity and, except in most magnets, the Born charges. Where it can't take the ground state's functional, another stands in. Harmonic vibrations give the ions' part. Against measurements, r²SCAN's electronic permittivity was typically 5% off (HSE06's 2%), at worst 31% high or 66% low, and the top frequency 3%. Across 120 crystals, r²SCAN's static permittivity was typically 4% off below 20, and 21% above. Our DFT code gives the electrons' response and force constants. A repeat uses VASP. Our own scripts take slopes where runs give only forces or Berry phases, impose symmetry and sum rules, find the modes, and apply Gonze and Lee's formulas."}, "notes": ["Our DFT code calculated the response to a field and the vibrations at Γ by perturbation theory in HSE06+D3, for the relaxed crystal, in its magnetic order. The force constants come from a coarser k-mesh than usual, on which soft polar vibrations come out too soft."], "values": {"electronic_permittivity": 3.91, "static_permittivity": 14.7, "refractive_index": 1.977, "birefringence": 0.083, "lowest_optical_vibration_at_Γ_in_cm⁻¹": 51, "highest_vibration_at_Γ_without_the_longitudinal_shift_in_cm⁻¹": 777, "highest_vibration_at_Γ_with_the_longitudinal_shift_in_cm⁻¹": 782}, "structure": {"cell": {"a": 5.66, "b": 5.803, "c": 9.994, "alpha": 74.11, "beta": 88.58, "gamma": 60.96}, "sites": [["Ba", "2i", 0.1286, 0.7391, 0.3805], ["Ba", "2i", 0.2936, 0.4328, 0.8487], ["Cu", "2i", 0.3938, 0.1889, 0.2142], ["Te", "1a", 0, 0, 0], ["Te", "1f", 0.5, 0, 0.5], ["O", "2i", 0.1503, 0.6416, 0.1291], ["O", "2i", 0.1583, 0.1007, 0.1255], ["O", "2i", 0.1637, 0.204, 0.3773], ["O", "2i", 0.3308, 0.8761, 0.9133], ["O", "2i", 0.3728, 0.2712, 0.5976], ["O", "2i", 0.3799, 0.7922, 0.6404]], "relaxed_in": "HSE06+D3", "starting_structure": "a calculated one from the Open Quantum Materials Database"}, "notes_on_the_results": {"notes": ["Electronic permittivity ε∞, with the ions held: principal values of 3.75, 3.89 and 4.08, with a mean of 3.91. Well below the gap and above the vibrations, the mean gives a refractive index of 1.977, and the birefringence is 0.083.", "Born charges in e, as means over directions, with their range over an element's sites: Ba +2.79 to +2.89, Cu +2.16, Te +4.69 to +5.46, O −2.26 to −2.04.", "Static permittivity, with the ions free and the cell held: principal values of 12.8, 15.0 and 16.4, with a mean of 14.7. Of the 10.8 that the ions add to the mean, 1.89 comes from the vibration at 120 cm⁻¹ (kinetic energy 46% Ba, 28% O and 22% Te), 1.11 from that at 137 cm⁻¹ (55% Ba, 16% Cu, 15% Te and 13% O) and 0.90 from that at 156 cm⁻¹ (64% Cu, 16% O and 15% Te). The lowest vibration that adds 0.1 or more is at 84 cm⁻¹ (63% Ba, 22% Te and 12% O), and adds 0.22. The polar vibrations' mean frequency, weighted by what each adds and taken over inverse squares, is 149 cm⁻¹.", "Optical vibrations at Γ, without the longitudinal shift, run from 51 to 777 cm⁻¹, and number 57. The lowest one's kinetic energy is 50% O, 40% Ba and 10% Cu, and the highest one's 99% O. With the field that a long polar wave brings, the highest frequency in any direction is 782 cm⁻¹, and that vibration's kinetic energy is 89% O."]}, "run_times": {"this_calculation": ["Our DFT code, HSE06+D3 DFPT Γ-point phonons with their ground state (40 atoms, 12 k-points, spin-polarised): 8.1 h on 32 vCPUs (AMD EPYC).", "Our DFT code, HSE06 single point (40 atoms, 16 k-points, spin-polarised): 70 s on 16 vCPUs (AMD EPYC).", "Our DFT code, HSE06 DFPT permittivity and Born charges with their ground state (40 atoms, 16 k-points, spin-polarised): 51 min on 32 vCPUs (AMD EPYC).", "Together these used 288 vCPU-hours."]}}